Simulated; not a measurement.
{"material": "amorphous SiO₂/largely crystalline HfO₂ with an oxide layer of Li, at 10.9×10¹⁴ cations/cm²", "family": "thinner and thicker dipole layers between amorphous silica and largely crystalline hafnia", "design": {"dopant": "Li", "codopant": null, "share": 50, "cations": 12}, "added_cations_1e14_per_cm2": {"Li": 10.88}, "method": "Learned potentials made this structure. NEP89 quenched the two films, and PET-MAD relaxed them, and then, with every mass set to 25 u, melted the middle of the stack at 5000 K, held it at 3200 K for 4.5 ps, cooled it to 1400 K in 9 ps and then to 100 K, and relaxed it. r²SCAN at 500 eV (PAW, Γ point, dipole correction) then relaxed it for up to 12 steps, towards 0.12 eV/Å. Atoms tagged 0 stayed where the potentials put them, and those tagged 2 moved as one body. The undoped stacks' and crystalline oxides' values were calculated beforehand in the DFT code, with the same PAW files. A threshold shift is the vacuum step of a blank, which is the same stack with a layer of HfO₂, less this stack's. The blank's layer has as many cations as this one. What HSE06 adds to the blank is taken from a blank with eight. No cell was tested for whether bonds still join the silica to the hafnia.", "check_against_measurements": "At this dose the method failed its check. With La, Al and Y, mean shifts from the blank were 0.37 V off, where predicting no shift gives 0.29, though the three came out in the measured order. From the stack with no layer, which wasn't the check's zero, they were 0.20 V off. The measured values were interpolated or scaled from other doses, and the other elements and quantities are unchecked at this one. No measured shift was compared for Li.", "limits": "There is no silicon channel, gate metal or fixed charge, and the layer was put at the interface by hand. The potentials have no explicit long-range electrostatics. PET-MAD's energies favour large dipoles more than r²SCAN's do, so it probably exaggerates differences between layers. The slab's free faces can set its gap. The melt's height is fixed by an assumed volume for each oxide, which the added thickness mostly repeats.", "note": "This is one small glass. Its step scatters from glass to glass by 0.6 to 1.2 V, depending on the layer, so only the mean of many is a prediction. A state's shares are as the DFT code divides it among the atoms, and another division would give other shares.", "zero_of_the_shifts": "The blank only adds HfO₂ to HfO₂, which should shift nothing, yet its vacuum step lies 0.41 ± 0.05 V from that of the stack with no layer, for an unknown cause. So the zero of these shifts is unsure by about that much, and those from the blank were mostly more negative than the measured ones.", "threshold_shift_of_all_cells_V": {"mean": -1.073, "standard_error": 0.085, "cells": 125, "mean_from_the_stack_with_no_layer": -0.671}, "r2SCAN": {"vacuum_step_hafnia_less_silica_eV": -0.697, "slab_gap_eV": 4.481, "highest_filled_state_shares": {"O": 0.93, "Si": 0.0, "Hf": 0.03, "Li": 0.03}, "lowest_empty_state_shares": {"O": 0.39, "Si": 0.0, "Hf": 0.61, "Li": 0.0}, "threshold_shift_V": -1.163, "largest_force_left_eV_per_angstrom": 0.049, "dopants": {"Li": {"effective_coordination_number": 3.04, "oxygen_bond_angstrom": 1.941, "share_of_its_oxygens_on_Si": 0.58, "share_of_its_oxygens_on_Hf": 0.69}}, "Si_O_Si_bridges": 41, "oxygens_on_one_Si": 14, "O_O_bonds": 0}, "structure_from_the_learned_potentials": {"cell_angstrom": [10.5, 10.5, 28.0], "elements": "O Si O O O O Si O O O Si O O Si O O Si Si Si O O Si O O O Si Si O Si O O O Si O O Si Si O O Si O Si O Si O O O O Si Si O O Si O O Si O O Si O O O O O O O Si O O O Si O O O Hf O O O O O Hf O O Hf O O Hf O O O Hf O O O Hf O O O Hf O Hf O O O O O O O O O O O Hf O O Hf Hf Hf O O Hf O O Hf Hf Hf Hf Hf Hf Hf O O O Hf Hf Hf O O O O O O Hf O Li O O Li Li Li Li Li Li O Li Li Li Li O Li O O", "tags": "010010001011001101110100101100110100100110001000000100100001011101101111112212221112112212212112212111222112122222112122222121222111111121111212111111111111111111", "positions_angstrom": [[7.891, 5.193, 6.49], [9.255, 2.014, 10.762], [6.822, 0.282, 8.22], [1.609, 0.13, 8.17], [2.134, 1.06, 10.259], [0.536, 1.276, 6.048], [8.693, 3.921, 7.154], [8.406, 7.182, 8.191], [6.39, 7.331, 12.118], [0.491, 7.145, 8.083], [8.761, 4.804, 10.233], [7.83, 1.817, 10.003], [2.058, 3.404, 5.54], [9.74, 7.282, 9.13], [9.719, 6.104, 10.265], [6.989, 9.138, 10.319], [4.563, 2.6, 8.428], [5.969, 6.107, 11.105], [4.835, 0.372, 13.353], [6.512, 0.777, 18.995], [5.439, 8.671, 7.923], [9.705, 8.721, 13.71], [3.94, 5.146, 5.401], [1.858, 6.798, 5.81], [2.836, 3.852, 12.425], [4.308, 0.776, 6.1], [3.271, 5.287, 11.808], [4.944, 5.157, 11.957], [6.03, 9.64, 9.073], [7.02, 7.79, 6.017], [8.508, 8.884, 12.544], [2.726, 7.974, 9.892], [7.302, 1.797, 8.486], [10.092, 8.641, 9.873], [4.41, 7.724, 5.655], [0.564, 7.515, 6.487], [9.859, 4.768, 17.877], [9.622, 7.086, 5.859], [4.414, 2.258, 5.351], [3.739, 0.923, 10.509], [0.72, 8.417, 13.148], [1.221, 1.483, 8.972], [6.127, 2.892, 8.526], [3.434, 6.524, 6.137], [2.674, 6.539, 12.634], [3.928, 3.719, 7.474], [5.436, 10.142, 5.742], [4.317, 1.161, 7.691], [8.194, 6.815, 6.611], [3.628, 3.622, 5.885], [8.135, 2.38, 7.202], [9.813, 10.046, 14.668], [0.884, 2.815, 6.469], [3.536, 6.479, 7.747], [10.237, 1.654, 9.492], [1.424, 10.497, 6.548], [8.848, 4.271, 8.715], [2.868, 0.084, 5.812], [5.616, 8.594, 6.306], [9.342, 3.61, 11.167], [0.703, 9.109, 6.23], [7.266, 5.237, 10.688], [3.892, 0.822, 12.086], [4.728, 10.299, 9.866], [10.112, 3.799, 6.381], [4.156, 2.422, 9.976], [3.547, 6.724, 9.369], [1.507, 2.741, 7.985], [2.979, 5.4, 10.205], [6.015, 9.853, 12.764], [6.971, 8.846, 11.944], [5.154, 6.722, 9.851], [4.42, 0.564, 16.782], [8.497, 0.8, 16.824], [10.073, 0.57, 21.12], [8.326, 9.953, 20.833], [10.033, 1.023, 18.976], [6.574, 9.631, 22.644], [8.324, 7.23, 20.64], [8.321, 1.98, 20.633], [1.366, 7.13, 14.749], [6.804, 5.983, 18.813], [5.305, 1.762, 13.945], [4.822, 8.484, 22.222], [3.18, 3.076, 18.28], [3.129, 3.793, 15.561], [1.322, 8.486, 22.225], [1.322, 4.707, 20.835], [6.773, 5.702, 15.46], [4.822, 9.954, 20.83], [8.322, 3.231, 22.219], [8.599, 3.728, 18.165], [8.323, 4.705, 20.833], [0.765, 2.116, 14.159], [8.35, 7.547, 18.503], [3.074, 1.938, 22.589], [3.077, 7.19, 22.598], [10.113, 5.95, 19.0], [6.573, 5.819, 21.124], [2.97, 0.708, 19.052], [9.953, 9.907, 16.775], [1.322, 8.734, 16.204], [4.82, 4.706, 20.834], [6.569, 7.191, 22.592], [6.572, 1.939, 22.587], [5.238, 8.297, 16.637], [1.055, 0.786, 16.824], [4.819, 7.231, 20.638], [3.197, 8.501, 18.197], [4.82, 1.98, 20.633], [10.069, 1.937, 22.592], [1.322, 9.955, 20.832], [3.072, 0.57, 21.118], [1.319, 7.233, 20.643], [2.961, 6.057, 19.014], [8.172, 1.782, 18.445], [8.324, 8.483, 22.224], [2.899, 4.787, 17.309], [3.071, 9.632, 22.645], [1.319, 1.982, 20.635], [4.821, 3.231, 22.219], [10.074, 9.63, 22.648], [10.07, 7.188, 22.601], [1.457, 7.516, 18.399], [10.072, 5.821, 21.127], [1.401, 1.855, 18.428], [1.321, 3.233, 22.221], [6.574, 0.568, 21.117], [3.071, 5.821, 21.126], [1.774, 3.683, 14.119], [10.218, 8.605, 18.48], [6.086, 2.921, 17.424], [8.295, 8.596, 16.817], [6.813, 4.801, 17.148], [4.968, 7.365, 18.462], [4.717, 1.648, 18.408], [6.572, 4.379, 22.647], [9.489, 7.404, 14.61], [6.615, 8.468, 18.856], [0.692, 3.826, 17.721], [4.782, 5.609, 17.244], [10.072, 4.378, 22.649], [3.541, 9.248, 16.209], [3.07, 4.379, 22.649], [3.806, 8.03, 13.33], [9.444, 0.997, 11.926], [3.306, 7.458, 15.049], [5.064, 6.6, 15.538], [9.494, 9.825, 11.071], [7.849, 7.288, 15.532], [9.692, 1.269, 13.697], [4.745, 2.23, 15.594], [6.653, 9.614, 17.262], [3.875, 9.924, 14.269], [4.721, 3.056, 12.626], [9.302, 5.567, 14.907], [1.574, 7.683, 11.482], [1.219, 0.547, 14.89], [0.654, 5.263, 14.414], [1.353, 8.915, 9.174], [8.966, 5.691, 16.844], [1.487, 6.238, 16.831]]}, "structure_after_r2SCAN": {"cell_angstrom": [10.5, 10.5, 28.0], "elements": "O Si O O O O Si O O O Si O O Si O O Si Si Si O O Si O O O Si Si O Si O O O Si O O Si Si O O Si O Si O Si O O O O Si Si O O Si O O Si O O Si O O O O O O O Si O O O Si O O O Hf O O O O O Hf O O Hf O O Hf O O O Hf O O O Hf O O O Hf O Hf O O O O O O O O O O O Hf O O Hf Hf Hf O O Hf O O Hf Hf Hf Hf Hf Hf Hf O O O Hf Hf Hf O O O O O O Hf O Li O O Li Li Li Li Li Li O Li Li Li Li O Li O O", "tags": "010010001011001101110100101100110100100110001000000100100001011101101111112212221112112212212112212111222112122222112122222121222111111121111212111111111111111111", "positions_angstrom": [[7.891, 5.193, 6.49], [9.246, 1.984, 10.765], [6.822, 0.282, 8.22], [1.609, 0.13, 8.17], [2.139, 1.059, 10.255], [0.536, 1.276, 6.048], [8.693, 3.921, 7.154], [8.406, 7.182, 8.191], [6.315, 7.226, 12.079], [0.491, 7.145, 8.083], [8.777, 4.776, 10.24], [7.826, 1.836, 9.997], [2.058, 3.404, 5.54], [9.74, 7.282, 9.13], [9.718, 6.096, 10.264], [6.981, 9.042, 10.264], [4.563, 2.6, 8.428], [5.934, 5.978, 11.09], [4.823, 0.161, 13.311], [6.417, 0.37, 18.801], [5.439, 8.671, 7.923], [9.664, 8.393, 13.59], [3.94, 5.146, 5.401], [1.858, 6.798, 5.81], [2.837, 3.573, 12.278], [4.308, 0.776, 6.1], [3.225, 5.039, 11.715], [4.896, 5.026, 11.922], [6.03, 9.64, 9.073], [7.02, 7.79, 6.017], [8.503, 8.688, 12.422], [2.722, 7.835, 9.961], [7.302, 1.797, 8.486], [10.112, 8.633, 9.872], [4.41, 7.724, 5.655], [0.564, 7.515, 6.487], [9.725, 4.335, 17.668], [9.622, 7.086, 5.859], [4.414, 2.258, 5.351], [3.741, 0.907, 10.51], [0.681, 8.122, 13.036], [1.221, 1.483, 8.972], [6.127, 2.892, 8.526], [3.434, 6.524, 6.137], [2.516, 6.222, 12.555], [3.928, 3.719, 7.474], [5.436, 10.142, 5.742], [4.317, 1.161, 7.691], [8.194, 6.815, 6.611], [3.628, 3.622, 5.885], [8.135, 2.38, 7.202], [9.763, 9.691, 14.572], [0.884, 2.815, 6.469], [3.536, 6.479, 7.747], [10.239, 1.636, 9.5], [1.424, 10.497, 6.548], [8.848, 4.271, 8.715], [2.868, 0.084, 5.812], [5.616, 8.594, 6.306], [9.38, 3.581, 11.164], [0.703, 9.109, 6.23], [7.274, 5.16, 10.71], [3.89, 0.734, 12.08], [4.727, 10.282, 9.858], [10.112, 3.799, 6.381], [4.17, 2.398, 9.976], [3.54, 6.611, 9.371], [1.507, 2.741, 7.985], [2.974, 5.234, 10.113], [6.059, 9.759, 12.686], [6.955, 8.711, 11.876], [5.149, 6.572, 9.811], [4.33, 0.164, 16.62], [8.379, 0.35, 16.656], [9.972, 0.114, 20.929], [8.224, 9.498, 20.642], [9.93, 0.541, 18.771], [6.472, 9.176, 22.454], [8.223, 6.774, 20.45], [8.22, 1.525, 20.443], [1.315, 6.74, 14.573], [6.69, 5.54, 18.617], [5.324, 1.516, 13.957], [4.721, 8.029, 22.032], [3.055, 2.647, 18.08], [3.05, 3.464, 15.352], [1.22, 8.03, 22.035], [1.22, 4.252, 20.645], [6.664, 5.275, 15.244], [4.721, 9.499, 20.64], [8.221, 2.776, 22.029], [8.456, 3.29, 17.9], [8.222, 4.25, 20.643], [0.722, 1.743, 14.022], [8.299, 7.07, 18.297], [2.972, 1.483, 22.399], [2.976, 6.734, 22.407], [9.994, 5.476, 18.821], [6.471, 5.363, 20.934], [2.862, 0.277, 18.865], [9.893, 9.494, 16.674], [1.244, 8.324, 16.062], [4.719, 4.251, 20.644], [6.468, 6.735, 22.402], [6.47, 1.484, 22.397], [5.183, 7.91, 16.459], [0.987, 0.379, 16.651], [4.717, 6.776, 20.447], [3.137, 8.07, 18.025], [4.719, 1.525, 20.443], [9.968, 1.482, 22.402], [1.221, 9.5, 20.642], [2.971, 0.114, 20.928], [1.218, 6.778, 20.453], [2.837, 5.606, 18.834], [8.089, 1.343, 18.262], [8.223, 8.028, 22.033], [2.804, 4.378, 17.128], [2.97, 9.176, 22.455], [1.218, 1.527, 20.445], [4.72, 2.776, 22.029], [9.973, 9.175, 22.458], [9.968, 6.733, 22.411], [1.4, 7.086, 18.223], [9.971, 5.366, 20.937], [1.31, 1.443, 18.248], [1.219, 2.778, 22.031], [6.473, 0.112, 20.927], [2.97, 5.366, 20.936], [1.696, 3.323, 13.927], [10.143, 8.144, 18.331], [5.872, 2.532, 17.199], [8.249, 8.158, 16.639], [6.662, 4.378, 16.928], [4.928, 6.963, 18.274], [4.609, 1.229, 18.244], [6.47, 3.924, 22.457], [9.399, 7.033, 14.396], [6.57, 8.031, 18.673], [0.558, 3.4, 17.515], [4.674, 5.222, 17.047], [9.97, 3.923, 22.459], [3.479, 8.858, 16.059], [2.969, 3.924, 22.459], [3.651, 7.81, 13.163], [9.371, 0.937, 11.91], [3.246, 7.124, 14.869], [4.96, 6.215, 15.328], [9.481, 9.779, 11.082], [7.742, 6.9, 15.324], [9.575, 0.964, 13.704], [4.744, 1.907, 15.584], [6.629, 9.18, 17.069], [3.861, 9.618, 14.114], [4.734, 2.872, 12.728], [9.239, 5.201, 14.71], [1.441, 7.385, 11.399], [1.125, 0.153, 14.737], [0.562, 4.878, 14.25], [1.417, 8.914, 9.264], [8.859, 5.323, 16.672], [1.42, 5.83, 16.635]]}, "run_times": ["melt and quench of 2 cells with the learned potential PET-MAD, 64 runs (162 atoms): 2,382 to 5,534 s each on 4 vCPUs (AMD EPYC, Intel Xeon).", "r²SCAN relaxation, 125 runs (162 atoms): 84 to 815 s each on 16 vCPUs (AMD EPYC, Intel Xeon).", "HSE06 single point, 4 runs (162 atoms): 413 to 590 s each on 16 vCPUs (AMD EPYC)."]}